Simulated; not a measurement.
{"step": "Ru(CO)4* → Ru(CO)3* + CO*", "covered_by": "Si*, 14 in the cell, or 14.4 a nm²", "face": "CsCl-type RuSi(110)", "about": "Part of a network of reactions for the thermal atomic layer deposition of RuSi on itself. The slab was cut from the crystal at rev-vdW-DF2's lattice (a = 2.931 Å), and is 6.3 Å thick, with its lowest 50% of atoms held and Ru and Si outermost. In rev-vdW-DF2 it had the lowest surface energy of 8 endings of 5 low-index faces that aren't polar, each in its smallest cell, at chemical potentials midway between those of the film's equilibria with its two neighbouring solids. In rev-vdW-DF2's tests of this slab with Cl, CO and an adatom, a finer k-mesh than the energies' moved an energy of adsorption by up to 0.03 eV (1.5%), a wider cell (where the site was the same) by 0.02 eV (1.1%), and more held layers by 0.04 eV (2.2%), where the percentages are of those energies' mean size. The film is taken to be this form of the crystal, though it may grow in another, or be amorphous.", "method": "Plane-wave PAW DFT in our DFT code. rev-vdW-DF2 made the structures and vibrations, from starts that learned potentials proposed, and r²SCAN+rVV10, optB88-vdW and RPBE are single points on those structures. optB88-vdW is close kin to rev-vdW-DF2, so their agreement shows little. RPBE has no dispersion, so it binds large fragments too weakly, to the slab and to each other. A star marks what is adsorbed. Energies are electronic, with no zero-point energy unless they say so. PET-MAD ran with D3 dispersion. The slab is Ru32Si32, with its lowest 32 atoms held, in a cell of 0.97 nm² by 25 Å, with a dipole correction. Its k-mesh is 2×2 shifted for structures and 3×3 for energies, which are extrapolated from a Gaussian smearing of 0.2 eV. Each energy had a search for lower electronic states. rev-vdW-DF2's also tested for a magnet, and the other methods have spin only where it found one. In a bond or a structure the slab's atoms are marked (s) and the layer's (l), and z is from the slab's highest atom under the layer alone. Atoms count as bonded within 1.22 times the sum of their covalent radii plus 0.1 Å, and hollows of different stacking aren't told apart. Wavenumbers are with the slab held still, so by the reduced mass the stretch of a bond to one of its atoms is too low, by up to about half where that atom is much the lighter. The layer is held still too, so the stretch of a heavy atom's bond to one of its light atoms can be several times too low. The layer serves as the surface. Its atoms stay near their places in the lowest arrangement found in which all touch the slab, and none of the slab's moves by over about 1.8 Å. Each energy is taken against that layer alone. Whatever the equation names is added to the whole layer. Whether such a layer would form, or last at a process's temperature, isn't tested here. Each reactant and product is at its lowest found, in a cell of its own with the whole layer.", "the_layer_alone_in_rev-vdW-DF2": {"copies_by_their_bonds": {"Si to 1 Ru and 1 Si": 10, "Si to 2 Ru and 1 Si": 4}, "contacts_of_bonding_length_between_copies": {"Si–Si": 22}}, "search": "The learned potential PET-MAD began 18 scans and 40 guesses with the bonds half made, and refined the lowest. DFT tried 2 of its lowest paths, and a lower one may exist. Moves between sites are taken to be faster than the step.", "known_errors": ["Against 15 barriers of small molecules on Ru, Rh, Ir and NiAl, derived from measurements (three are those of functionals that match molecular beams, one of them RPBE), the mean absolute error was 0.41 eV (46% of the mean size) in rev-vdW-DF2, 0.50 (55%) in r²SCAN+rVV10, 0.35 (39%) in optB88-vdW and 0.16 (18%) in RPBE. On average rev-vdW-DF2 put the 7 from the gas 0.56 eV (77%) too low, the 5 splittings on the surface 0.29 eV (31%) too low and the 3 recombinations 0.28 eV (22%) too high. In rev-vdW-DF2, 29 differences between them of over 0.2 eV (0.87 on average) were 58% off, and 86% had the right sign. So rev-vdW-DF2 missed our pass mark (0.2 eV and 25%, with differences under 50% off and 85% right in sign). RPBE met it. Trends between faces are barely tested. No measured case had a halogen, a precursor or a large ligand, or was on Mo or a silicide.", "In all 26 whole reactions that were checked against tabulated enthalpies (of metal halides, carbonyls and RuO₄), all four methods put the way from the gaseous precursor to the film too far uphill, by a mean 1.6 to 1.9 eV a molecule (47% to 57% of the mean size). Their spread doesn't show this error, and how it's shared among the steps is unknown.", "That check is of clean faces. Among spectators only two values were checked, water's binding among O on Ru and CO's barrier to burning among O on Rh (with 0.44 of a layer, against the measured 0.5), and the mean absolute error was 0.18 eV (20% of the mean size) in rev-vdW-DF2, 0.33 (37%) in r²SCAN+rVV10, 0.18 (21%) in optB88-vdW and 0.27 (30%) in RPBE. These are too few for a pass.", "A lower arrangement may exist. A fragment that is no step's reactant has seldom had such a start.", "Of 161 random states and tops on covered faces, a search twice as long from another seed found one lower by over 0.1 eV for 29 (18%), by 1.12 eV at most, and only a higher one for 25. It found one for 1 of the 2 that had none.", "In 14 random cases with no spin in the narrower cells, VASP's r²SCAN+rVV10 gave the saddles' heights over their two ends within 0.008 eV of this program's on average (1.0% of their mean size), and 0.04 eV at worst."], "outcome": "The top is a saddle that was converged on DFT's forces, with a negative curvature along its mode. DFT relaxations from its two sides gave the structures before and after it. Those could stop at 0.05 eV/Å, so either may be a shelf and no true minimum.", "top_above_the_reactants_eV": {"covered": {"rev-vdW-DF2": 0.34, "r²SCAN+rVV10": 0.28, "optB88-vdW": 0.37, "RPBE": 0.61, "range": "0.33 eV, 82% of their mean size (0.09 eV without RPBE)"}, "clean": {"rev-vdW-DF2": 0.32, "r²SCAN+rVV10": 0.38, "optB88-vdW": 0.3, "RPBE": 0.29}}, "top_above_the_free_molecule_eV": {"covered": {"rev-vdW-DF2": -1.79, "r²SCAN+rVV10": -2.14, "optB88-vdW": -1.81, "RPBE": -0.19, "range": "1.95 eV, 132% of their mean size (0.35 eV without RPBE)", "signs": "agree"}, "clean": {"rev-vdW-DF2": -3.02, "r²SCAN+rVV10": -3.31, "optB88-vdW": -2.94, "RPBE": -1.55}}, "rise_of_the_top_from_the_clean_face_eV": {"rev-vdW-DF2": 1.23, "r²SCAN+rVV10": 1.18, "optB88-vdW": 1.13, "RPBE": 1.36, "range": "0.23 eV, 19% of their mean size (0.10 eV without RPBE)", "signs": "agree"}, "rates": {"about": "By transition-state theory, at kT/h over the highest in free energy of the top and the two sides, with no tunnelling, diffusion or count of equivalent paths. Where two fragments meet, a constant is per site, and is to be multiplied by both coverages. The adsorbate's atoms vibrate harmonically on a rigid slab, with imaginary modes and those under 50 cm⁻¹ raised to that, which understates the entropy of what is loosely bound. They leave out the layer's own vibrations and the entropy of its arrangements. The products apart have no energy here, so no rise to them is counted.", "°C": [200, 300, 400], "forward": {"rev-vdW-DF2_zero_point_change_to_the_top_eV": -0.03, "rev-vdW-DF2_prefactor_over_the_top_at_300_°C_per_s": "6.7e+11", "log10_rate_constant_per_s": {"rev-vdW-DF2": [8.4, 9.0, 9.5], "r²SCAN+rVV10": [9.1, 9.6, 9.9], "optB88-vdW": [8.2, 8.8, 9.2], "RPBE": [5.6, 6.7, 7.4], "range": [3.5, 2.9, 2.5], "range_without_RPBE": [0.9, 0.8, 0.7]}}, "from_the_gas": {"about": "Of an ideal gas that is trapped at every collision, and then either leaves or takes this step, on 15 sites a nm².", "collisions_per_site_and_s_at_10_Pa": [5500.0, 5000.0, 4600.0], "log10_chance_per_collision": {"rev-vdW-DF2": [0.0, 0.0, 0.0], "r²SCAN+rVV10": [0.0, 0.0, 0.0], "optB88-vdW": [0.0, 0.0, 0.0], "RPBE": [-4.5, -4.8, -4.9], "range": [4.5, 4.8, 4.9], "range_without_RPBE": [0.0, 0.0, 0.0]}}}, "in_rev-vdW-DF2": {"apart": {"Ru(CO)4*": "Ru to 2 Si; C to 1 Si", "CO*": "C to 2 Si"}, "along_the_path": {"before": {"eV_against_the_top_on_the_structures_mesh": -0.12, "parting_Ru1–C8_Å": 2.48, "bonded": "Ru to 3 Si; C to 2 Si; O to 1 Si"}, "top": {"eV_against_the_top_on_the_structures_mesh": 0.0, "parting_Ru1–C8_Å": 3.26, "bonded": "Ru to 3 Si; C to 3 Si; O to 1 Si"}, "after": {"eV_against_the_top_on_the_structures_mesh": -0.37, "parting_Ru1–C8_Å": 3.49, "bonded": "Ru to 3 Si; C to 3 Si; O to 1 Si"}}, "at_the_top": {"bonds_to_the_slab_Å": {"Ru1–Si(l)": [2.44, 2.48, 2.5], "C8–Si(l)": [1.85, 1.89, 2.2], "O9–Si(l)": [1.76]}, "own_bonds_Å": {"Ru1–C2": 1.93, "C2–O3": 1.15, "Ru1–C4": 1.95, "C4–O5": 1.15, "Ru1–C6": 1.92, "C6–O7": 1.15, "C8–O9": 1.35}, "bader_charge_e": -2.38, "bader_charges_e": {"Ru1": 0.24, "C2": 0.94, "O3": -1.1, "C4": 0.93, "O5": -1.11, "C6": 0.93, "O7": -1.11, "C8": -0.8, "O9": -1.28}, "work_function_eV": {"the_layer_alone": 4.31, "with_it": 4.71}, "wavenumbers_cm-1": "37i 45 57 61 71 78 82 123 135 175 231 365 384 393 408 422 435 440 469 475 501 515 621 1134 1971 1979 2030", "structure_Å": "Ru1 0.00 0.00 4.02; C2 0.72 -1.45 5.08; O3 1.13 -2.33 5.70; C4 1.04 1.40 4.90; O5 1.64 2.20 5.46; C6 -1.66 0.20 4.97; O7 -2.67 0.31 5.52; C8 2.98 -0.68 2.90; O9 3.73 -1.48 3.69; Si(l) -0.72 1.70 2.36; Si(l) -0.89 -1.65 2.47; Si(l) 1.36 -0.64 2.02; Si(l) 3.92 -2.59 2.34; Si(l) 3.48 0.97 2.12"}}, "notes": ["The clean face's top is no saddle."], "doubts": ["Some of these results are doubtful; see the notes after them."], "notes_on_the_results": {"doubts": ["In rev-vdW-DF2 1 of 5 starts of Ru(CO)4* didn't stay as they were. The lowest of those moved an atom of the surface by 1.7 Å, 0.19 eV above the given state.", "On PET-MAD 27 of 112 starts of Ru(CO)4* on the clean face broke up, so it may split as it lands. Its state is only the lowest that stayed whole.", "In rev-vdW-DF2 1 of 5 starts of CO* didn't stay as they were. The lowest of those moved an atom of the surface by 1.6 Å, 0.15 eV above the given state."]}, "run_times": ["a search for a fragment's layers with the learned potential PET-MAD (84 atoms): 1,604 s on 16 vCPUs (AMD EPYC).", "anneals by molecular dynamics, and relaxations with a learned potential, and not DFT (78 atoms): 102 s on one shared H100.", "relaxations with a learned potential, and not DFT (78 atoms): 2 s on one shared H100.", "rev-vdW-DF2 relaxation of a slab in our DFT code, 5 runs (78 atoms): 53 to 133 s each on 16 vCPUs (AMD EPYC, Intel Xeon).", "rev-vdW-DF2 single point on a slab in our DFT code, with a search for lower electronic states, 4 runs (78 to 87 atoms): 32 to 286 s each on 16 vCPUs (AMD EPYC, Intel Xeon).", "a search for a fragment's poses with the learned potential PET-MAD (87 atoms): 2,724 s on 16 vCPUs (Intel Xeon).", "a search for a step's saddles with the learned potential PET-MAD (87 atoms): 1,103 s on 16 vCPUs (Intel Xeon).", "rev-vdW-DF2 search for a saddle and its ends in our DFT code, with the learned potential PET-MAD choosing the steps (87 atoms): 3,042 s on 16 vCPUs (Intel Xeon).", "r²SCAN+rVV10 single point on a slab in our DFT code, with a search for lower electronic states, 2 runs (78 to 87 atoms): 114 to 152 s each on 16 vCPUs (AMD EPYC, Intel Xeon).", "optB88-vdW single point on a slab in our DFT code, with a search for lower electronic states, 2 runs (78 to 87 atoms): 36 to 37 s each on 16 vCPUs (AMD EPYC).", "RPBE single point on a slab in our DFT code, with a search for lower electronic states, 2 runs (78 to 87 atoms): 25 to 26 s each on 16 vCPUs (AMD EPYC).", "rev-vdW-DF2 force constants of an adsorbate by finite differences in our DFT code, 2 runs (87 atoms): 272 to 371 s each on 16 vCPUs (AMD EPYC)."]}